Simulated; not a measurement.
{"formula": "LaZn2As2", "space_group": "P-3m1", "property": "electric field gradients and quadrupole couplings", "method": {"name": "r²SCAN", "program": "dft", "known_error": "In our tests on 74 crystals, 83 quadrupole couplings of various elements lay typically 10% from the measured ones, and within 25% four times in five, though small ones can be far off."}, "notes": ["The gradients are for atoms at rest. Vzz is the tensor's principal value of largest size. A coupling is the size of eQVzz/h, for the isotope's tabulated quadrupole moment Q (Stone, IAEA, INDC(NDS)-0833, 2021)."], "caution": "Some of these results are doubtful; see the notes after them.", "structure": {"cell": {"a": 4.297, "c": 6.883}, "sites": [["La", "1a", 0, 0, 0], ["Zn", "2d", "1/3", "2/3", 0.3547], ["As", "2d", "1/3", "2/3", 0.7254]], "relaxed_in": "r²SCAN", "starting_structure": "a calculated one from the Alexandria database"}, "values": {"sites": {"La": {"Vzz_1e21_V_per_m2": -0.4, "asymmetry": 0.0, "isotope": "139La", "quadrupole_coupling_size_MHz": 2.02, "highest_NQR_line_MHz": 0.432}, "Zn": {"Vzz_1e21_V_per_m2": -0.2, "asymmetry": 0.0, "isotope": "67Zn", "quadrupole_coupling_size_MHz": 0.602, "highest_NQR_line_MHz": 0.181}, "As": {"Vzz_1e21_V_per_m2": -5.85, "asymmetry": 0.0, "Vzz_axis": "along c (towards a neighbouring Zn)", "isotope": "75As", "quadrupole_coupling_size_MHz": 44.0, "highest_NQR_line_MHz": 22.0}}}, "ground_state": {"method": "r²SCAN", "program": "dft", "energy_above_hull_meV_per_atom": 71, "magnetic_order": "none"}, "notes_on_the_results": {"notes": ["By Löwdin's projections, As's p orbital along the axis of Vzz holds 1.49 electrons, and the two across it 1.43 each on average. These counts move charge from anions to cations, so they compare only between sites with like neighbours, and to about 0.03 electron. In our tests an imbalance of under 0.2 electron followed the gradient poorly.", "At La and Zn, a coarser mesh of k-points may change the gradient by up to a quarter, or by 0.04 × 10²¹ V/m² where it is small."]}, "run_times": {"this_property": ["r²SCAN single point with electric field gradients (5 atoms, 4,356 k-points): 15 s on 16 vCPUs (AMD EPYC).", "r²SCAN single point with electric field gradients (5 atoms, 2,250 k-points): 26 s on 4 vCPUs (AMD EPYC).", "r²SCAN single point (5 atoms, 972 k-points): 18 s on 4 vCPUs (AMD EPYC).", "Together these used 6.9 vCPU-minutes."]}}